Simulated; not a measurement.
{"material": "R-3m As(0001) on P6₄22 TaSi₂(10-10)", "family": "joints between two conductors", "design": {"substrate": "TaSi2", "film": "As", "fit": 1}, "method": "One abrupt interface between two stoichiometric slabs in vacuum, at 0 K, with the film strained to the substrate. Indices are on the axes of each space group's standard setting. Each crystal was relaxed beforehand in r²SCAN+rVV10 in VASP. The learned potential PET-MAD ranked its faces and endings, and with D3 chose the arrangement, and but for magnetic metals and some other magnets set the film's thinning and inner displacements and each slab's far face, which DFT holds as they are. r²SCAN+rVV10 in our DFT code (PAW, 480 eV, dipole correction) relaxed up to 6 Å on each side of the interface, and the same atoms of each slab alone, for up to three pairs of endings. The values are those of the pair with the highest work of separation less the cost of its two cuts, which is the potential's less what the bare slabs gain in DFT.", "check_against_measurements": {"summary": "The works were compared with published values for 30 pairs. The 6 pairs of solid elements, whose values rest on estimated surface energies, were 0.27 J/m² off (root mean square), but the 24 of a metal on a carbide, nitride or boride, mostly measured as liquid drops and then raised by 28% (the median by which the solid metals' calculated surface energies exceed their liquids' measured surface tensions), were 1.3 J/m² too high on average, and their differences hardly beat predicting none (1.15 against 1.26 J/m²). The work functions of 41 faces, nearly all of elements, were 0.31 eV off, and 0.11 eV too low on average. Works between other compounds, and the distance, are unchecked. About a fifth of the library was added after this comparison: most of its magnets, ordered alloys and semimetals, every crystal of over 24 atoms, and those with Pr, Nd or a noble gas.", "properties": {"work of separation": {"bar": "missed, with an error in a change of 1.18 J/m², against a bar of 0.45 and 1.44 for predicting no change", "least_change_taken_as_resolved": "1.45 J/m²"}, "contact potential": {"bar": "missed, with an error in a change of 0.41 eV, against a bar of 0.30 and 0.82 for predicting no change", "least_change_taken_as_resolved": "0.45 eV"}}}, "warnings": ["Nothing tests how far the two crystals would react in time, or whether this interface could be grown. Other faces, endings or oxygen contents can give very different values."], "caution": "Some of these results are doubtful; see the notes after them.", "substrate": {"formula": "TaSi2", "space_group": "P6_422", "lattice_lengths_A": [4.767, 4.767, 6.553], "face": "(10-10)", "cells_in_the_ending": 1, "outer_planes_before_relaxing": "Ta, Si₂ at 0.7 Å, Si at 1.3 Å, Ta₂ at 2.1 Å", "on_the_relaxed_bare_face": "each element's outermost atom lies at a depth of 0.0 Å for Ta and 0.3 Å for Si", "bare_work_function_eV": 3.84}, "film": {"formula": "As", "space_group": "R-3m", "lattice_lengths_A": [3.765, 3.765, 10.711], "face": "(0001)", "cells_in_the_ending": 1, "outer_planes_before_relaxing": "As, As at 1.3 Å", "note": "The lattice lengths are the unstrained crystal's, and the bare levels the strained film's.", "bare_work_function_eV": 4.51}, "fit": "10 cells of As(0001) on 4 of TaSi₂(10-10), with [10-10] along [0001], in 124.9 Å² and 188 atoms; the film is strained by +1.3% and +0.5% in the plane and −1.7% along its normal", "values": {"work_of_separation_J_per_m2": 1.54, "shortest_distance_across_A": 2.42, "contact_potential_eV": 0.67}, "standard_errors": {}, "definitions": {"work_of_separation_J_per_m2": "The energy to part the interface into two relaxed slabs, with the film still strained.", "shortest_distance_across_A": "The shortest distance between an atom of the substrate and one of the film.", "contact_potential_eV": "The film's work function less the substrate's, on the bare faces that join."}, "search": ["the learned potential PET-MAD, with D3's dispersion, relaxed 32 placings of 2 pairs of endings, and has a work of separation of 1.68 J/m² for this one", "TaSi₂ ends, before relaxing and in one cell of its face, in Ta, Si₂ at 0.7 Å, Si at 1.3 Å, Ta₂ at 2.1 Å", "As ends, before relaxing and in one cell of its face, in As, As at 1.3 Å"], "other_endings": ["in the same DFT with TaSi₂ ending in Si₂, Si at 0.7 Å, Ta₂ at 1.4 Å, Si at 2.2 Å, which ranks 0.65 J/m² behind: contact potential +0.02 eV and work of separation 0.89 J/m², with a bare work function of 4.49 eV for TaSi₂ and As–Si nearest across (its joined cell's furthest atom, of Si, moved 0.40 Å)"], "bonding": "shortest distance across 2.42 Å (As–Si, the film's atom first); contacts within 1.17 times their covalent radii and 0.7 Å of both atoms' shortest: As–Si 4.0 per nm² at 2.42–2.48 Å, As–Ta 10.4 per nm² at 2.65–3.11 Å", "structure": {"cell_A": [[0.0, 6.553, 0.0], [-19.069, 0.0, 0.0], [0.0, 0.0, 38.4]], "symbols": "Si Si Si Ta Ta Si Si Si Ta Si Si Si Ta Ta Si Si Si Ta Si Si Si Ta Ta Si Si Si Ta Si Si Si Ta Ta Si Si Si Ta Si Si Si Ta Ta Si Si Si Ta Si Si Si Ta Ta Si Si Si Ta Si Si Si Ta Ta Si Si Si Ta Si Si Si Ta Ta Si Si Si Ta Si Si Si Ta Ta Si Si Si Ta Si Si Si Ta Ta Si Si Si Ta Si Si Si Ta Ta Si Si Si Ta Si Si Si Ta Ta Si Si Si Ta As As As As As As As As As As As As As As As As As As As As As As As As As As As As As As As As As As As As As As As As As As As As As As As As As As As As As As As As As As As As As As As As As As As As As As As As As As As As As As As As", "substrate_atoms": 108, "positions_from_the_learned_potential_A": [[-10.9, 6.34, 6.67], [-12.93, 2.4, 6.66], [-9.54, 4.37, 7.09], [-13.17, 0.01, 7.82], [-10.66, 2.18, 7.82], [-11.92, 4.37, 8.44], [-13.03, 2.17, 9.25], [-10.8, 0.02, 9.25], [-14.3, 4.37, 9.87], [-13.06, 6.53, 10.52], [-10.77, 2.2, 10.52], [-11.92, 4.37, 11.14], [-10.73, 0.0, 11.9], [-13.11, 2.18, 11.9], [-14.3, 4.37, 12.64], [-10.66, 2.2, 13.29], [-13.18, 6.55, 13.29], [-11.92, 4.38, 13.93], [-10.68, 0.03, 14.57], [-13.15, 2.19, 14.58], [-9.53, 4.39, 15.2], [-13.13, 0.01, 15.95], [-10.72, 2.25, 15.96], [-11.92, 4.39, 16.82], [-13.09, 2.23, 17.26], [-10.8, 0.03, 17.19], [-14.3, 4.39, 17.91], [-6.13, 6.34, 6.67], [-8.16, 2.4, 6.66], [-4.77, 4.37, 7.09], [-8.4, 0.01, 7.82], [-5.9, 2.18, 7.82], [-7.15, 4.37, 8.44], [-8.26, 2.17, 9.25], [-6.04, 0.02, 9.25], [-9.54, 4.37, 9.87], [-8.3, 6.53, 10.52], [-6.01, 2.2, 10.52], [-7.15, 4.37, 11.14], [-5.96, 0.0, 11.9], [-8.34, 2.18, 11.9], [-9.53, 4.37, 12.64], [-5.9, 2.19, 13.3], [-8.4, 6.55, 13.3], [-7.15, 4.37, 13.95], [-5.91, 0.01, 14.6], [-8.39, 2.18, 14.59], [-4.77, 4.38, 15.23], [-8.36, 6.53, 16.01], [-5.98, 2.21, 15.99], [-7.14, 4.37, 16.87], [-8.4, 2.24, 17.28], [-5.92, 0.0, 17.22], [-9.54, 4.51, 17.95], [-1.36, 6.34, 6.67], [-3.39, 2.4, 6.66], [-0.0, 4.37, 7.09], [-3.64, 0.01, 7.82], [-1.13, 2.18, 7.82], [-2.38, 4.37, 8.44], [-3.49, 2.17, 9.25], [-1.27, 0.02, 9.25], [-4.77, 4.37, 9.87], [-3.53, 6.53, 10.52], [-1.24, 2.2, 10.52], [-2.39, 4.37, 11.14], [-1.19, 0.0, 11.9], [-3.58, 2.18, 11.9], [-4.76, 4.37, 12.64], [-1.13, 2.18, 13.29], [-3.63, 0.0, 13.31], [-2.38, 4.37, 13.94], [-1.13, 6.54, 14.59], [-3.63, 2.19, 14.6], [-19.07, 4.34, 15.23], [-3.55, 0.0, 15.97], [-1.17, 2.17, 15.97], [-2.39, 4.39, 16.81], [-3.59, 2.25, 17.25], [-1.06, 6.43, 17.32], [-4.74, 4.44, 17.97], [-15.67, 6.34, 6.67], [-17.7, 2.4, 6.66], [-14.3, 4.37, 7.09], [-17.94, 0.01, 7.82], [-15.43, 2.18, 7.82], [-16.68, 4.37, 8.44], [-17.8, 2.17, 9.25], [-15.57, 0.02, 9.25], [-0.0, 4.37, 9.87], [-17.83, 6.53, 10.52], [-15.54, 2.2, 10.52], [-16.69, 4.37, 11.14], [-15.49, 0.0, 11.9], [-17.88, 2.18, 11.9], [-0.01, 4.36, 12.64], [-15.43, 2.18, 13.29], [-17.94, 6.54, 13.29], [-16.69, 4.35, 13.93], [-15.46, 6.55, 14.58], [-17.92, 2.16, 14.58], [-14.31, 4.37, 15.21], [-17.87, 6.5, 15.93], [-15.48, 2.19, 15.97], [-16.72, 4.34, 16.88], [-17.75, 2.08, 17.32], [-15.49, 6.51, 17.23], [-0.04, 4.16, 18.04], [-2.76, 1.41, 31.74], [-0.85, 2.5, 30.46], [-18.02, 3.57, 28.21], [-2.76, 1.39, 26.95], [-0.86, 2.48, 24.7], [-18.02, 3.55, 23.42], [-2.79, 1.33, 20.71], [-1.4, 1.83, 18.71], [-6.57, 1.41, 31.74], [-4.67, 2.5, 30.46], [-2.76, 3.57, 28.21], [-6.58, 1.39, 26.95], [-4.67, 2.48, 24.7], [-2.78, 3.55, 23.43], [-6.44, 1.17, 21.01], [-4.73, 2.64, 19.97], [-4.66, 4.68, 31.74], [-2.76, 5.77, 30.46], [-0.85, 0.3, 28.21], [-4.67, 4.66, 26.95], [-2.76, 5.76, 24.7], [-0.85, 0.29, 23.43], [-4.62, 4.59, 21.65], [-3.1, 5.53, 19.88], [-10.39, 1.41, 31.74], [-8.48, 2.5, 30.46], [-6.58, 3.57, 28.21], [-10.39, 1.39, 26.95], [-8.48, 2.48, 24.7], [-6.58, 3.55, 23.45], [-10.22, 1.29, 21.07], [-8.35, 2.17, 19.74], [-8.48, 4.68, 31.74], [-6.57, 5.77, 30.46], [-4.67, 0.3, 28.21], [-8.48, 4.66, 26.95], [-6.58, 5.76, 24.7], [-4.65, 0.27, 23.4], [-8.52, 4.5, 20.41], [-6.26, 5.46, 19.95], [-14.2, 1.41, 31.74], [-12.29, 2.5, 30.46], [-10.39, 3.57, 28.21], [-14.2, 1.39, 26.95], [-12.3, 2.48, 24.7], [-10.4, 3.59, 23.42], [-14.14, 1.62, 21.1], [-12.3, 2.63, 19.73], [-12.29, 4.68, 31.74], [-10.39, 5.77, 30.46], [-8.48, 0.3, 28.21], [-12.3, 4.66, 26.95], [-10.39, 5.76, 24.7], [-8.51, 0.3, 23.38], [-12.45, 4.77, 21.11], [-10.99, 6.09, 19.56], [-18.01, 1.41, 31.74], [-16.11, 2.5, 30.46], [-14.2, 3.57, 28.21], [-18.02, 1.39, 26.95], [-16.11, 2.48, 24.7], [-14.2, 3.59, 23.42], [-17.98, 2.12, 19.69], [-15.63, 3.02, 19.72], [-16.11, 4.68, 31.74], [-14.2, 5.77, 30.46], [-12.3, 0.3, 28.21], [-16.11, 4.66, 26.95], [-14.2, 5.76, 24.7], [-12.29, 0.28, 23.42], [-16.28, 4.82, 21.32], [-14.43, 5.91, 20.06], [-0.85, 4.68, 31.74], [-18.01, 5.77, 30.46], [-16.11, 0.3, 28.21], [-0.85, 4.66, 26.95], [-18.02, 5.76, 24.7], [-16.13, 0.31, 23.42], [-0.96, 4.45, 20.58], [-18.12, 5.79, 19.88]], "relaxed_positions_A": [[-10.9, 6.34, 6.67], [-12.93, 2.4, 6.66], [-9.54, 4.37, 7.09], [-13.17, 0.01, 7.82], [-10.66, 2.18, 7.82], [-11.92, 4.37, 8.44], [-13.03, 2.17, 9.25], [-10.8, 0.02, 9.25], [-14.3, 4.37, 9.87], [-13.06, 6.53, 10.52], [-10.77, 2.2, 10.52], [-11.92, 4.37, 11.14], [-10.73, 0.0, 11.9], [-13.11, 2.18, 11.9], [-14.3, 4.37, 12.66], [-10.67, 2.19, 13.33], [-13.18, 6.57, 13.34], [-11.92, 4.39, 13.98], [-10.67, 0.01, 14.64], [-13.18, 2.22, 14.64], [-9.53, 4.39, 15.24], [-13.12, 0.03, 16.02], [-10.75, 2.24, 16.02], [-11.95, 4.4, 16.91], [-13.18, 2.26, 17.38], [-10.65, 0.06, 17.31], [-14.37, 4.41, 17.97], [-6.13, 6.34, 6.67], [-8.16, 2.4, 6.66], [-4.77, 4.37, 7.09], [-8.4, 0.01, 7.82], [-5.9, 2.18, 7.82], [-7.15, 4.37, 8.44], [-8.26, 2.17, 9.25], [-6.04, 0.02, 9.25], [-9.54, 4.37, 9.87], [-8.3, 6.53, 10.52], [-6.01, 2.2, 10.52], [-7.15, 4.37, 11.14], [-5.96, 0.0, 11.9], [-8.34, 2.18, 11.9], [-9.53, 4.37, 12.66], [-5.9, 2.18, 13.35], [-8.4, 6.56, 13.34], [-7.14, 4.37, 14.0], [-5.88, -0.01, 14.64], [-8.41, 2.2, 14.64], [-4.75, 4.37, 15.28], [-8.31, 6.54, 16.05], [-5.97, 2.2, 16.06], [-7.13, 4.37, 16.97], [-8.47, 2.22, 17.39], [-5.83, -0.02, 17.29], [-9.55, 4.48, 18.01], [-1.36, 6.34, 6.67], [-3.39, 2.4, 6.66], [-0.0, 4.37, 7.09], [-3.64, 0.01, 7.82], [-1.13, 2.18, 7.82], [-2.38, 4.37, 8.44], [-3.49, 2.17, 9.25], [-1.27, 0.02, 9.25], [-4.77, 4.37, 9.87], [-3.53, 6.53, 10.52], [-1.24, 2.2, 10.52], [-2.39, 4.37, 11.14], [-1.19, 0.0, 11.9], [-3.58, 2.18, 11.9], [-4.77, 4.37, 12.66], [-1.13, 2.18, 13.32], [-3.63, 0.0, 13.32], [-2.38, 4.37, 13.97], [-1.12, 6.53, 14.63], [-3.64, 2.2, 14.63], [-19.08, 4.36, 15.27], [-3.53, -0.0, 15.99], [-1.18, 2.17, 15.98], [-2.39, 4.39, 16.88], [-3.57, 2.26, 17.35], [-1.07, 6.5, 17.44], [-4.73, 4.44, 18.07], [-15.67, 6.34, 6.67], [-17.7, 2.4, 6.66], [-14.3, 4.37, 7.09], [-17.94, 0.01, 7.82], [-15.43, 2.18, 7.82], [-16.68, 4.37, 8.44], [-17.8, 2.17, 9.25], [-15.57, 0.02, 9.25], [-0.0, 4.37, 9.87], [-17.83, 6.53, 10.52], [-15.54, 2.2, 10.52], [-16.69, 4.37, 11.14], [-15.49, 0.0, 11.9], [-17.88, 2.18, 11.9], [0.0, 4.37, 12.67], [-15.43, 2.18, 13.33], [-17.93, 6.55, 13.32], [-16.69, 4.36, 13.98], [-15.45, 6.54, 14.65], [-17.94, 2.19, 14.62], [-14.32, 4.38, 15.26], [-17.88, 6.53, 15.99], [-15.52, 2.2, 16.01], [-16.75, 4.37, 16.95], [-17.88, 2.15, 17.35], [-15.46, 6.55, 17.39], [-0.08, 4.2, 18.13], [-2.79, 1.27, 31.9], [-0.88, 2.36, 30.62], [-18.05, 3.44, 28.38], [-2.79, 1.25, 27.11], [-0.88, 2.34, 24.86], [-18.04, 3.42, 23.6], [-2.86, 1.26, 21.07], [-1.63, 1.94, 18.78], [-6.6, 1.27, 31.9], [-4.69, 2.36, 30.62], [-2.79, 3.44, 28.38], [-6.6, 1.25, 27.11], [-4.7, 2.34, 24.86], [-2.8, 3.43, 23.6], [-6.56, 1.18, 21.17], [-4.77, 2.56, 20.16], [-4.69, 4.55, 31.9], [-2.79, 5.64, 30.62], [-0.88, 0.16, 28.38], [-4.7, 4.53, 27.11], [-2.79, 5.62, 24.86], [-0.89, 0.16, 23.59], [-4.65, 4.53, 21.72], [-3.07, 5.54, 20.07], [-10.41, 1.27, 31.9], [-8.51, 2.36, 30.62], [-6.6, 3.44, 28.38], [-10.42, 1.25, 27.11], [-8.51, 2.34, 24.86], [-6.61, 3.44, 23.61], [-10.4, 1.05, 21.16], [-8.55, 2.19, 19.87], [-8.51, 4.55, 31.9], [-6.6, 5.64, 30.62], [-4.7, 0.16, 28.38], [-8.51, 4.53, 27.11], [-6.6, 5.62, 24.86], [-4.69, 0.17, 23.55], [-8.61, 4.6, 20.5], [-6.28, 5.46, 20.05], [-14.23, 1.27, 31.9], [-12.32, 2.36, 30.62], [-10.42, 3.44, 28.38], [-14.23, 1.25, 27.11], [-12.33, 2.34, 24.86], [-10.42, 3.43, 23.59], [-14.18, 1.39, 21.24], [-12.27, 2.4, 20.05], [-12.32, 4.55, 31.9], [-10.42, 5.64, 30.62], [-8.51, 0.16, 28.38], [-12.33, 4.53, 27.11], [-10.42, 5.62, 24.86], [-8.51, 0.16, 23.59], [-12.38, 4.46, 21.55], [-11.24, 5.82, 19.58], [-18.04, 1.27, 31.9], [-16.14, 2.36, 30.62], [-14.23, 3.44, 28.38], [-18.05, 1.25, 27.11], [-16.14, 2.34, 24.86], [-14.2, 3.46, 23.55], [-18.05, 2.15, 19.76], [-15.63, 2.84, 19.75], [-16.13, 4.55, 31.9], [-14.23, 5.64, 30.62], [-12.32, 0.16, 28.38], [-16.14, 4.53, 27.11], [-14.23, 5.62, 24.86], [-12.32, 0.16, 23.58], [-16.24, 4.63, 21.41], [-14.24, 5.6, 20.32], [-0.88, 4.55, 31.9], [-18.04, 5.64, 30.62], [-16.14, 0.16, 28.38], [-0.88, 4.53, 27.11], [-18.05, 5.62, 24.86], [-16.15, 0.16, 23.6], [-0.84, 4.53, 20.68], [-17.94, 5.81, 19.92]], "largest_force_eV_per_A": 0.014}, "notes_on_the_results": {"warnings": ["As has few states at its Fermi level, which its faces, strain or doping can therefore move, and it's calculated without spin–orbit coupling.", "The joined cell has rearranged, moving an atom of As in As by 1.8 Å, and another search could end elsewhere."]}, "run_times": ["structure search with the learned potential PET-MAD and D3 (188 atoms): 393 s on 16 vCPUs (AMD EPYC).", "r²SCAN+rVV10 relaxation of a slab in our DFT code, 5 runs (80 to 188 atoms): 82 to 3,360 s each on 16 vCPUs (AMD EPYC, Intel Xeon).", "r²SCAN+rVV10 single point of a slab in our DFT code, 4 runs (108 to 188 atoms): 113 to 931 s each on 60 vCPUs (Intel Xeon).", "r²SCAN+rVV10 single point of a slab in our DFT code (80 atoms): 295 s on 16 vCPUs (Intel Xeon)."]}